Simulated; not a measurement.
{"formula": "HgSbAs", "space_group": "P3m1", "property": "orbital make-up of the electronic states", "method": {"name": "r²SCAN+rVV10, with Löwdin's projections of the states", "program": "our DFT code", "known_error": "In our tests on 61 crystals, our DFT code and VASP agreed within 0.05 eV on a centre and 1 point on a share nine times in ten, but another choice of orbitals often changes a share by 10 to 60% of itself, and typically moves a centre by 0.1 eV, or by 0.3 for an early metal's d and 0.7 for a metal's p."}, "notes": ["Our DFT code projects the states on free atoms' orbitals, made orthogonal by Löwdin's method, and our own script averages over energy, so counts and shares are approximate.", "A shell's centre is the mean energy of the middle 80% of its filled states, over all its element's atoms, and its marks are the means around their 10% and 90% points. Its count includes its share of the bonds, so a formally empty shell has one too.", "Energies are from the Fermi level, and states are counted down to −17 eV. A shell may have gaps between its marks, so its centre is a mean and needn't be a level. Weight in a distant band can pull a mark far out, and the centre too.", "Densities of states are of both spins, and are converged to about 5%, except beside narrow peaks and in dips. Those at the Fermi level are averaged over about 0.1 eV, so beside a steep edge they take in its tail.", "The rest of the states lies in shells that aren't named, such as most elements' outer s, or in no orbital, as between the atoms. Most metals' empty p shells aren't projected on, so their neighbours' counts and shares take in part of that weight.", "These states are calculated without spin–orbit coupling, which would split Hg 5d and Sb 5p."], "values": {"filled_shells": {"Hg 5d": {"electrons_per_atom": 9.9, "centre_eV": -7.21, "lower_mark_eV": -7.5, "upper_mark_eV": -6.8}, "Sb 5s": {"electrons_per_atom": 1.8, "centre_eV": -9.39, "lower_mark_eV": -12.9, "upper_mark_eV": -3.4}, "Sb 5p": {"electrons_per_atom": 3.2, "centre_eV": -3.8, "lower_mark_eV": -9.2, "upper_mark_eV": -1.1}, "As 4s": {"electrons_per_atom": 1.8, "centre_eV": -11.06, "lower_mark_eV": -13.2, "upper_mark_eV": -4.8}, "As 4p": {"electrons_per_atom": 3.6, "centre_eV": -3.63, "lower_mark_eV": -8.0, "upper_mark_eV": -1.2}}, "states_at_the_fermi_level_per_eV_per_atom": 0.27, "mean_states_per_eV_per_atom_in_ranges_from_the_fermi_level": {"−1.5 to 0 eV": 0.29, "−0.3 to 0 eV": 0.29, "0 to 0.3 eV": 0.27, "0 to 1.5 eV": 0.42}, "shares_at_the_fermi_level_percent": {"Sb 5p": 37, "As 4p": 32, "Sb 5s": 5, "As 4s": 4, "Hg 5d": 1, "the rest": 21}, "states_at_the_fermi_level_per_eV_per_atom_of_its_element": {"Hg 5d": 0.008, "Sb 5s": 0.041, "Sb 5p": 0.3, "As 4s": 0.029, "As 4p": 0.26}}, "structure": {"cell": {"a": 3.986, "c": 5.601}, "sites": [["Hg", "1a", 0, 0, 0], ["Sb", "1b", "1/3", "2/3", 0.383], ["As", "1c", "2/3", "1/3", 0.6501]], "relaxed_in": "r²SCAN+rVV10", "starting_structure": "a calculated one from the Alexandria database"}, "ground_state": {"method": "r²SCAN+rVV10", "program": "our DFT code", "energy_above_hull_meV_per_atom": 59, "magnetic_order": "none"}, "notes_on_the_results": {"notes": ["Within 1.5 eV of the Fermi level the density of states, per eV and atom and averaged over about 0.1 eV, is highest (0.61) at +1.45 eV. Within 1.5 eV of the Fermi level it is lowest (0.25) at −0.85 eV."]}, "run_times": {"this_property": ["Our DFT code, r²SCAN+rVV10 single point with density of states (3 atoms, 700 k-points, 4,332-point k-mesh for the density of states): 42 s on 4 vCPUs (AMD EPYC)."]}}